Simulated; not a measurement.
{"formula": "BaCo2(PO4)2", "space_group": "P-3", "property": "electronic permittivity and Born charges", "method": {"name": "HSE06 perturbation theory, with the ions held, on the structure from r²SCAN+U (U = 2.3 eV on Co), in its magnetic order", "program": "dft", "known_error": "In our tests of HSE06 on 15 magnetic insulators, beside four in which it gave no value or didn't finish, the electronic permittivity was typically 6% from the measured one, and no crystal's mean error was much over 10%, except in two compounds of Eu, whose values were 20 and 51% too high."}, "notes": ["The indices and the reflectance, at normal incidence, hold well below the gap and above the vibrations, and the polarisability is by Clausius and Mossotti's relation. A single permittivity is a mean over directions, and the single index and the reflectance follow from the mean electronic permittivity. The principal indices are listed lowest first, and the birefringence is their spread.", "Tensors have x along a and y in the plane of a and b, and a Born tensor is that of the atom at its site's listed position, with a row for each direction of the field. An element's sites are numbered in the structure's order.", "The structure's stability wasn't tested in HSE06.", "The remaining notes are on the crystal's structure and ground state.", "A real form can lie above another if it is made at high pressure or temperature. DFT can also misrank two forms, as r²SCAN puts rutile above anatase, and hcp Co above bcc.", "In our tests on oxides, the gap in r²SCAN with a U missed measured ones by 0.5 eV on average, and was about as often too wide as too narrow.", "r²SCAN+U can choose the wrong magnetic order, or give one to a crystal that really has none."], "caution": "The crystal's structure or ground state is in some doubt; see the notes after the results.", "structure": {"cell": {"a": 5.341, "c": 8.11}, "sites": [["Ba", "1a", 0, 0, 0], ["Co", "2d", "1/3", "2/3", 0.3083], ["P", "2d", "1/3", "2/3", 0.7287], ["O", "2d", "1/3", "2/3", 0.5432], ["O", "6g", 0.0381, 0.4302, 0.7979]], "relaxed_in": "r²SCAN+U (U = 2.3 eV on Co)", "starting_structure": "a calculated one from the Materials Project"}, "values": {"electronic_permittivity": 2.6, "refractive_index": 1.61, "principal_refractive_indices": [1.611, 1.611, 1.615], "birefringence": 0.004, "reflectance_below_the_gap": 0.055, "electronic_polarisability_Å3_per_formula_unit": 16.6, "electronic_permittivity_tensor": [[2.59, 0, 0], [0, 2.59, 0], [0, 0, 2.61]], "born_charges_e": [{"site": "Ba", "mean": 2.75, "tensor": [[2.67, 0.04, 0], [-0.04, 2.67, 0], [0, 0, 2.91]]}, {"site": "Co", "mean": 2.13, "tensor": [[2.08, -0.1, 0], [0.1, 2.08, 0], [0, 0, 2.21]]}, {"site": "P", "mean": 3.57, "tensor": [[3.63, 0.17, 0], [-0.17, 3.63, 0], [0, 0, 3.45]]}, {"site": "O1", "mean": -1.65, "tensor": [[-1.02, 0, 0], [0, -1.02, 0], [0, 0, -2.9]]}, {"site": "O2", "mean": -1.81, "tensor": [[-2.08, -0.64, -0.02], [-0.58, -1.93, 0.38], [-0.04, 0.43, -1.41]]}]}, "ground_state": {"method": "r²SCAN+U", "program": "dft", "energy_above_hull_meV_per_atom": 24, "magnetic_order": "antiferromagnetic"}, "notes_on_the_results": {"notes": ["The remaining notes are on the crystal's structure and ground state.", "The crystal lies 24 meV per atom above another structure of this formula, a measured one (COD 2007824) in space group R-3."]}, "run_times": {"this_property": ["HSE06 single point (13 atoms, 18 k-points, spin-polarised): 46 s on 16 vCPUs (AMD EPYC).", "HSE06 DFPT permittivity and Born charges with their ground state (13 atoms, 18 k-points, further k-points of its own for the field's response, spin-polarised): 3.8 min on 16 vCPUs (Intel Xeon).", "Together these used 73 vCPU-minutes."]}}